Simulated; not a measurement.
{"formula": "RbPtF6", "space_group": "P-1", "property": "refractive index and optical absorption", "method": {"name": "r²SCAN by independent particles, moved to HSE06's gap, without excitons, local fields, phonons or spin–orbit coupling", "program": "dft", "known_error": "Our tests don't cover a spectrum that fails its checks."}, "notes": ["Coordinates of k are in the reciprocal axes of the conventional cell.", "The remaining notes are on the crystal's structure and ground state.", "The ground state's two gaps alone don't show whether spin–orbit coupling has inverted the bands.", "The magnetic orders were compared without spin–orbit coupling, which is strong on Pt, and can change which is lowest.", "r²SCAN can choose the wrong magnetic order, or give one to a crystal that really has none."], "caution": "Some of these results are doubtful; see the notes after them.", "values": {"refractive_index_at_589_nm": null, "onset_of_direct_absorption_at_1_per_μm_eV": null}, "structure": {"cell": {"a": 4.96, "b": 5.032, "c": 5.157, "alpha": 97.63, "beta": 96.54, "gamma": 97.57}, "sites": [["Rb", "1a", 0, 0, 0], ["Pt", "1h", 0.5, 0.5, 0.5], ["F", "2i", 0.1809, 0.5794, 0.3078], ["F", "2i", 0.2938, 0.183, 0.5729], ["F", "2i", 0.4253, 0.709, 0.8169]], "relaxed_in": "r²SCAN", "starting_structure": "a calculated one, made by putting other elements into a structure from the Materials Project or the Crystallography Open Database and relaxing it with the learned potential PET-OMat"}, "ground_state": {"method": "r²SCAN", "program": "dft", "energy_above_hull_meV_per_atom": 0, "magnetic_order": "ferromagnetic"}, "notes_on_the_results": {"notes": ["The unshifted direct gap is under 0.15 eV. The dipoles grow as one over that gap, and a shift doesn't shrink them, so the absorption near the edge can be far too high. So none of the figures in these notes is given as a value.", "Optical spectrum by independent particles, in the DFT code with r²SCAN, without excitons, local fields, phonons or spin–orbit coupling. Every transition is moved up by 1.49 eV, which makes the least direct gap 1.58 eV, as in HSE06. The band gap in HSE06 is 1.53 eV, and without phonons nothing is absorbed between the two.", "The transition across r²SCAN's least direct gap, at a point near k = (0.16, −0.2, 0.5), is weak: its Kane energy 2|p|²/m is 0.02 eV, as a mean over polarisations. No transition at that point up to 3.0 eV higher has a mean Kane energy of 1 eV. But absorption is strong just above that gap, from transitions at other k-points, so this one doesn't describe the edge, which is given no Kane energy.", "Averaged over polarisations, absorption reaches 1 per μm (10⁴ cm⁻¹) at 1.58 eV, which is 0.05 eV above the band gap of 1.53 eV, and 10 per μm at 1.58 eV. At 589 nm (2.10 eV) it is 20 per μm.", "The polarisations' onsets lie close together: their spread, from where one reaches 1 per μm to where all do, is 0.01 eV.", "Up to 9 eV, the mean ε₂, smoothed by 0.1 eV, has peaks of 16 at 1.7 eV, 2.3 at 4.4 eV, 0.38 at 5.6 eV and 3.8 at 7.6 eV.", "With the ions held, the mean permittivity is 4.71 in the static limit, for a long-wave index of 2.17 and a birefringence of 0.617. At 589 nm the mean refractive index is 0.00 (0.00 at 34° from b, 0.00 at 41° from a and 1.38 nearly perpendicular to the ab plane), with a birefringence of 1.380. That photon's energy lies above the direct gap, so the index there is the real part of a complex one, and can change fast with the wavelength. The mean index rises by 0.7020 from 656 to 486 nm, for an Abbe number of -1.4, which doesn't count, since the crystal absorbs at or near those wavelengths.", "Sunlight (AM1.5G) offers 27.8 mA/cm² above the band gap of 1.53 eV, of which a film 500 nm thick on a mirror, with no reflection at its front, absorbs 16.1. With only the radiative loss of a perfect absorber with that gap, the film's efficiency would be 18.2%.", "The shift exceeds the gap that it corrects, so the strength of the absorption near the edge is uncertain. In a magnet one shift for all transitions is crude, and those within an ion's own shell, which colour many such crystals, are missing. If p, d or f levels of Pt form a band edge, spin–orbit coupling mixes them, which can brighten a weak or forbidden transition, though not one that parity forbids.", "The remaining notes are on the crystal's structure and ground state.", "The crystal's relaxation began in space group R-3m with 8 atoms in the primitive cell, and didn't keep that symmetry.", "Without a U, the gap in r²SCAN of a compound with moments on an open d shell can be several times too narrow.", "Spin–orbit coupling takes the ground state's largest spin moment from 0.39 to 0.20 μB."]}, "run_times": {"this_property": ["HSE06 single point with band energies (8 atoms, 60 k-points, bands at 10 k-points, spin-polarised): 47 s on 16 vCPUs (Intel Xeon).", "r²SCAN single point with independent-particle optics (8 atoms, 770 k-points, 385-point k-mesh for the optics, 67 bands, k·p interpolation between the k-points, spin-polarised): 66 s on 16 vCPUs (Intel Xeon).", "r²SCAN single point with independent-particle optics (8 atoms, 770 k-points, 1 k-point for the optics, 16 empty bands, spin-polarised): 51 s on 16 vCPUs (AMD EPYC).", "Together these used 44 vCPU-minutes."]}}